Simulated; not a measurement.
{"formula": "YCu5Zn7", "space_group": "Imm2", "property": "plasma frequency and Fermi velocity", "method": {"name": "r²SCAN", "program": "The DFT code and BoltzTraP2 26.3.1", "known_error": "In our tests on 28 metals, its plasma frequencies missed the measured ones by 13% in the median and were mostly too high, most of all in the magnets Fe and FeSn, at 1.7 and 2.6 times the measured."}, "notes": ["BoltzTraP2 interpolated the bands from 4508 irreducible k-points. The sums over the Fermi surface are at 300 K, without spin–orbit coupling. The plasma frequency is Drude's, unscreened. All electrons are taken to have one mean free path λ, which isn't calculated. Correlations that make electrons heavier are left out."], "values": {"plasma_frequency_eV": 4.84, "rms_fermi_velocity_1e5_m_per_s": 5.26, "resistivity_times_mean_free_path_1e-16_ohm_m2": 12.1, "lowest_plasma_frequency_eV": 4.71, "highest_plasma_frequency_eV": 5.03, "resistivity_times_mean_free_path_along_best_axis_1e-16_ohm_m2": 11.1, "resistivity_times_mean_free_path_along_worst_axis_1e-16_ohm_m2": 12.7}, "structure": {"cell": {"a": 4.885, "b": 8.679, "c": 8.62}, "sites": [["Y", "2a", 0, 0, 0], ["Cu", "2b", 0, 0.5, 0.2844], ["Cu", "8e", 0.2494, 0.2498, 0.7584], ["Zn", "2a", 0, 0, 0.3529], ["Zn", "2a", 0, 0, 0.6553], ["Zn", "2b", 0, 0.5, 0.7278], ["Zn", "4d", 0, 0.285, 0.506], ["Zn", "4d", 0, 0.3508, 0.0123]], "relaxed_in": "r²SCAN", "starting_structure": "a calculated one from the Alexandria database"}, "ground_state": {"method": "r²SCAN", "program": "dft", "energy_above_hull_meV_per_atom": 20, "magnetic_order": "none"}, "notes_on_the_results": {"notes": ["The plasma frequency is 5.03 eV along a, 4.78 along c and 4.71 along b, with a root mean square of 4.84. On their own k-mesh, these sums have 0.46 states per eV and atom at the Fermi level.", "The resistivity times λ is 11.1 × 10⁻¹⁶ Ω m² along a, 12.6 along c and 12.7 along b, with a harmonic mean of 12.1."]}, "run_times": {"this_property": ["r²SCAN single point with band energies, 14 runs (13 atoms, 256 k-points): from 15 s (bands at 72 k-points) to 80 s (bands at 902 k-points) on 16 vCPUs (AMD EPYC), summing to 11 min.", "BoltzTraP2, band interpolation and Boltzmann transport, 4 runs (13 atoms, 8 bands): from 5 s (72 irreducible k-points) to 17 s (1,408 irreducible k-points) on 4 vCPUs (Intel Xeon), summing to 40 s.", "BoltzTraP2, band interpolation and Boltzmann transport (13 atoms, 8 bands, 4,508 irreducible k-points): 81 s on 32 vCPUs (AMD EPYC).", "Together these used 3.8 vCPU-hours."]}}